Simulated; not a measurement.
{"formula": "Mn3SnC", "space_group": "Pm-3m", "property": "electric field gradients and quadrupole couplings", "method": {"name": "r²SCAN", "program": "dft", "known_error": "In our tests on 74 crystals, none a known magnet or with a U, 83 quadrupole couplings lay typically 10% from the measured ones, but small ones can be far off, and in four salts with nearly degenerate d orbitals Fe's Mössbauer splittings were mostly 1.6 to 3 times too large."}, "notes": ["The gradients are for atoms at rest. Vzz is the tensor's principal value of largest size. A coupling is the size of eQVzz/h, for the isotope's tabulated quadrupole moment Q (Stone, IAEA, INDC(NDS)-0833, 2021).", "Spin–orbit coupling is left out, which can move the gradients at and beside Sn. In our tests it moved some heavy elements' by next to nothing, and Bi's in Bi₂Se₃ by over half.", "The gradients are those of the magnetic state, whose order, uneven filling of the orbitals or slight distortion can give a site a gradient or an asymmetry that the structure's symmetry forbids. Where it makes a site's atoms differ, the largest is given. An NQR line leaves out the hyperfine field of that order, which would split it.", "The remaining notes are on the crystal's structure and ground state.", "r²SCAN can give a metal moments that are too large, or that the real one lacks, and can choose the wrong order.", "r²SCAN's large moments on Mn made several metals' volumes over 5% too large in our tests."], "caution": "Some of these results are doubtful; see the notes after them.", "values": {"sites": {"Mn": {"Vzz_1e21_V_per_m2": -10.8, "asymmetry": 0.16, "Vzz_axis": "along ⟨100⟩ (towards a neighbouring C)", "isotope": "55Mn", "quadrupole_coupling_size_MHz": 86.1, "highest_NQR_line_MHz": 25.7}, "Sn": {"Vzz_1e21_V_per_m2": 4.84, "asymmetry": 0.0}, "C": {"Vzz_1e21_V_per_m2": 0.18, "asymmetry": 0.0}}}, "structure": {"cell": {"a": 4.091}, "sites": [["Mn", "3c", 0, 0.5, 0.5], ["Sn", "1a", 0, 0, 0], ["C", "1b", 0.5, 0.5, 0.5]], "relaxed_in": "r²SCAN", "starting_structure": "a calculated one from the Materials Project"}, "ground_state": {"method": "r²SCAN", "program": "dft", "energy_above_hull_meV_per_atom": 0, "magnetic_order": "antiferromagnetic"}, "notes_on_the_results": {"notes": ["By Löwdin's projections, Mn's d orbitals hold 5.67 electrons, and dxy + dx²−y² − (dxz + dyz)/2 − dz² is −0.04, with z along the axis of Vzz. These counts move charge from anions to cations, so they compare only between sites with like neighbours, and to about 0.03 electron. A positive imbalance makes Vzz more positive, but uneven p orbitals, which aren't counted, often outweigh it.", "At Sn and C, a coarser mesh of k-points may change the gradient by up to a quarter, or by 0.04 × 10²¹ V/m² where it is small.", "The remaining notes are on the crystal's structure and ground state.", "In its magnetic order, a distortion strains the crystal by up to 2.9%, which is averaged out in the structure that is given."]}, "run_times": {"this_property": ["r²SCAN single point with electric field gradients, 2 runs (10 atoms, spin-polarised): 38 s (11×11×11 k-mesh) and 77 s (15×15×15 k-mesh) on 16 vCPUs (AMD EPYC).", "r²SCAN single point (10 atoms, 9×9×9 k-mesh, spin-polarised): 25 s on 16 vCPUs (AMD EPYC).", "Together these used 37 vCPU-minutes."]}}